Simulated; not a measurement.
{"formula": "TiPdSn", "space_group": "F-43m", "property": "Seebeck coefficient against doping and temperature", "of": {"carriers": "holes"}, "method": {"name": "Boltzmann equation at a constant relaxation time, on HSE06's bands with spin–orbit coupling, as our own script fitted them to its levels and r²SCAN's", "program": "The DFT code and BoltzTraP2 26.3.1", "known_error": "In our tests on 16 doped crystals with gaps under 1 eV in r²SCAN, it missed 66 measured coefficients by 20 μV/K in the median, and nine in ten by under 70."}, "notes": ["BoltzTraP2 interpolated the bands from 126 k-points that symmetry leaves distinct, and misses further points near the edges by about 2 meV.", "In an intermetallic compound of a transition metal, HSE06 can make the gap far too wide.", "Each mass is that of one parabolic band with as many holes and the same conductivity or Seebeck coefficient. Those are of the holes alone, and count the undoped crystal's own among them.", "While one sign of carrier conducts, the coefficient depends on how the relaxation time changes with energy, and not on its length. The second set of values has scattering in proportion to the density of states, which in doped crystals missed measurements by more, nearly always falling short, and sometimes had the wrong sign.", "Doping only moves the Fermi level in the static crystal's bands, which is crude at 10²¹ per cm³. Phonon drag and polarons are left out, and whether the crystal can be so doped or so heated isn't calculated.", "The remaining notes are on the crystal's structure and ground state.", "In an intermetallic compound, boride, carbide or silicide of a transition metal, the gap in r²SCAN can be too wide as well as too narrow."], "caution": "Some of these results are doubtful; see the notes after them.", "values": {"net_doping_per_cm3": [1e+18, 1e+19, 1e+20, 1e+21], "seebeck_coefficient_microvolt_per_K": {"300 K": [640, 442, 249, 89], "600 K": [578, 530, 335, 152], "900 K": [-29, 323, 382, 197]}, "seebeck_coefficient_with_scattering_by_density_of_states_microvolt_per_K": {"300 K": [588, 391, 205, 64], "600 K": [424, 482, 290, 116], "900 K": [-191, 154, 331, 153]}, "conductivity_over_relaxation_time_1e18_per_ohm_m_s": {"300 K": [0.02, 0.2, 2.0, 21], "600 K": [0.024, 0.21, 2.1, 21], "900 K": [0.25, 0.32, 2.1, 21]}, "undoped_seebeck_coefficient_microvolt_per_K": {"600 K": -149, "900 K": -80}, "undoped_seebeck_coefficient_with_scattering_by_density_of_states_microvolt_per_K": {"600 K": -360, "900 K": -227}, "undoped_conductivity_over_relaxation_time_1e18_per_ohm_m_s": {"600 K": 0.014, "900 K": 0.26}, "undoped_carriers_of_each_sign_per_cm3": {"600 K": 2.7e+17, "900 K": 5e+18}, "fermi_level_below_the_valence_band_top_eV": {"300 K": [-0.12, -0.06, 0.0, 0.12], "600 K": [-0.3, -0.18, -0.06, 0.1], "900 K": [-0.37, -0.31, -0.14, 0.07]}, "conductivity_mass_in_electron_masses": {"300 K": [1.4, 1.4, 1.4, 1.3], "600 K": [1.4, 1.4, 1.4, 1.3], "900 K": [1.3, 1.3, 1.3, 1.3]}, "seebeck_mass_in_electron_masses": {"300 K": [3.1, 3.1, 3.1, 3.1], "600 K": [3.1, 3.1, 3.1, 3.1], "900 K": [3.1, 3.1, 3.1, 3.1]}, "highest_power_factor_over_relaxation_time_1e10_W_per_m_K2_s": {"300 K": 17, "600 K": 49, "900 K": 82}, "doping_at_that_power_factor_per_cm3": {"300 K": 6e+20, "600 K": 1e+21, "900 K": 1e+21}, "seebeck_coefficient_at_that_power_factor_microvolt_per_K": {"300 K": 122, "600 K": 152, "900 K": 197}, "gap_of_these_bands_eV": 0.71}, "structure": {"cell": {"a": 6.17}, "sites": [["Ti", "4a", 0, 0, 0], ["Pd", "4c", 0.25, 0.25, 0.25], ["Sn", "4b", 0.5, 0.5, 0.5]], "relaxed_in": "r²SCAN", "starting_structure": "a calculated one from the Materials Project"}, "ground_state": {"method": "r²SCAN", "program": "dft", "energy_above_hull_meV_per_atom": 0, "magnetic_order": "none"}, "notes_on_the_results": {"notes": ["The bands are r²SCAN's, corrected by a fit to HSE06's own levels at 58 k-points. Near the edges the fit misses a point that is left out of it by about 4 meV, on average.", "The bands have a gap of 0.71 eV, against a gap of 0.53 eV in r²SCAN with spin–orbit coupling.", "Within 0.3 eV of their top, the valence bands have maxima at Γ (one valley, shared by 2 bands) and at Γ (one valley, 0.08 eV lower).", "The undoped crystal's own electrons and holes change the coefficient by 10 μV/K or more up to 10¹⁸ per cm³ at 600 K and up to 10¹⁹ at 900 K, and the second set's often at heavier doping and lower temperature too. Those values, of which some even have their sign reversed, hang on the gap, and on giving electrons and holes the same relaxation time.", "The undoped values hang on the gap, and the coefficient above all on the assumption that electrons and holes have the same relaxation time. At 300 K the gap is too wide for the sums to give them.", "The highest power factor is sought among the dopings of 10¹⁷ to 10²¹ per cm³ that give the coefficient the carriers' own sign, and leave the Fermi level within 0.5 eV of the gap. At 600 and 900 K it is still rising at one of those limits."]}, "run_times": {"this_property": ["r²SCAN+SOC single point with band energies, 5 runs (3 atoms, 7×7×7 k-mesh): from 5 s (bands at 12 k-points) to 23 s (bands at 26 k-points) on 4 vCPUs, summing to 61 s.", "Gaussian-process model of a hybrid's correction to the bands, 3 runs: 1 to 2 s each on 4 vCPUs (Intel Xeon), summing to 4 s.", "HSE06+SOC single point with band energies, 2 runs (3 atoms, 5×5×5 k-mesh, light settings): 28 s (bands at 20 k-points) and 35 s (bands at 28 k-points) on 16 vCPUs (AMD EPYC).", "BoltzTraP2, band interpolation and Boltzmann transport (3 atoms, 12 bands, 126 irreducible k-points): 11 s on 4 vCPUs (Intel Xeon).", "BoltzTraP2, band interpolation and search for valleys (3 atoms, 12 bands, 126 irreducible k-points): 5 s on 4 vCPUs (Intel Xeon).", "Together these used 22 vCPU-minutes."]}}